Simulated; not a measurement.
{"series": "SiCl3OH*, on the clean faces of conductors", "what_changes": "the face", "about": "These values are gathered from the members' own records, and the series may have further members that aren't given here. A pair of members is compared in the methods that have both. The methods disagree on it if two put it in opposite orders, each by more than any stated margin, and it's otherwise too close to tell if one is within that margin. Signs are counted likewise. A percentage is null where the mean size is within the margin. Agreement between methods doesn't show that they're right.", "quantities": [{"quantity": "the energy of SiCl3OH(g) → SiCl3OH*, in eV", "methods_and_checks": ["Plane-wave PAW DFT. rev-vdW-DF2 made the structures and vibrations, from starts that learned potentials proposed, and r²SCAN+rVV10, optB88-vdW and RPBE are single points on those structures. optB88-vdW is close kin to rev-vdW-DF2, so their agreement shows little, and RPBE has no dispersion, so it binds large fragments too weakly. A star marks what is adsorbed. Each fragment is alone in its cell on a clean face, where a film that grows is crowded and rough. Energies are electronic, with no zero-point energy unless they say so. Against 9 binding energies of H, O and small molecules on Ru, Rh and Ir, derived from measurements, the mean absolute error was 0.33 eV (29% of the mean size) in rev-vdW-DF2, 0.49 (43%) in r²SCAN+rVV10, 0.33 (29%) in optB88-vdW and 0.29 (25%) in RPBE. In rev-vdW-DF2, all of them were too strong. RPBE's error is mostly that of NH₃ and two alkanes, which it binds too weakly or not at all. In rev-vdW-DF2, 7 differences between them of over 0.2 eV (0.61 on average) were 25% off, and 100% had the right sign. So rev-vdW-DF2 missed our pass mark (0.2 eV and 25%, with differences under 50% off and 85% right in sign). Trends between faces are barely tested. No measured case had a halogen, a precursor or a large ligand, or was on Mo or a compound."], "members": [{"member": "CsCl-type RuSi(110)", "rev-vdW-DF2": -0.57, "r²SCAN+rVV10": -0.72, "optB88-vdW": -0.6, "RPBE": 0.46}, {"member": "Mo₃Si(110)", "rev-vdW-DF2": -0.58, "r²SCAN+rVV10": -0.66, "optB88-vdW": -0.68, "RPBE": 0.25}, {"member": "Mo₅Si₃(110)", "rev-vdW-DF2": -0.49, "r²SCAN+rVV10": -0.5, "optB88-vdW": -0.59, "RPBE": 0.15}, {"member": "hexagonal MoSi₂(10-11)", "rev-vdW-DF2": -0.56, "r²SCAN+rVV10": -0.57, "optB88-vdW": -0.66, "RPBE": 0.14}, {"member": "tetragonal MoSi₂(110)", "rev-vdW-DF2": -1.74, "r²SCAN+rVV10": -1.57, "optB88-vdW": -1.76, "RPBE": -0.3}, {"member": "tetragonal MoSi₂(112)", "rev-vdW-DF2": -0.55, "r²SCAN+rVV10": -0.59, "optB88-vdW": -0.64, "RPBE": 0.11}, {"member": "tetragonal WSi₂(112)", "rev-vdW-DF2": -0.54, "r²SCAN+rVV10": -0.59, "optB88-vdW": -0.63, "RPBE": 0.12}], "agreement": {"margin": 0.05, "all methods but RPBE": {"on_each_member's_sign": {"agree": 7, "disagree": 0}, "on_each_pair's_order": {"agree": 8, "disagree": 2, "too_close_to_tell": 11}}, "all methods": {"on_each_member's_sign": {"agree": 1, "disagree": 6}, "on_each_pair's_order": {"agree": 6, "disagree": 9, "too_close_to_tell": 6}}, "r²SCAN+rVV10 against rev-vdW-DF2": {"on_each_member's_sign": {"agree": 7, "disagree": 0}, "on_each_pair's_order": {"agree": 10, "disagree": 0, "too_close_to_tell": 11}, "mean_difference": -0.0243, "mean_absolute_difference_as_percent_of_the_mean_size": 10.1, "mean_absolute_difference_in_changes_between_members_as_percent_of_their_mean_size": 29.6}, "optB88-vdW against rev-vdW-DF2": {"on_each_member's_sign": {"agree": 7, "disagree": 0}, "on_each_pair's_order": {"agree": 8, "disagree": 0, "too_close_to_tell": 13}, "mean_difference": -0.0757, "mean_absolute_difference_as_percent_of_the_mean_size": 10.5, "mean_absolute_difference_in_changes_between_members_as_percent_of_their_mean_size": 10.1}, "RPBE against rev-vdW-DF2": {"on_each_member's_sign": {"agree": 1, "disagree": 6}, "on_each_pair's_order": {"agree": 6, "disagree": 2, "too_close_to_tell": 13}, "mean_difference": 0.851, "mean_absolute_difference_as_percent_of_the_mean_size": 118.5, "mean_absolute_difference_in_changes_between_members_as_percent_of_their_mean_size": 86.0}}}]}